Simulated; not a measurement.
{"material": "amorphous Zr₆₅Ta₃₅ oxide", "family": "amorphous high-κ oxides", "design": {"base": "Ta", "second": "Zr", "second_percent": 65, "third": null, "third_percent": 0, "fourth": null, "fourth_percent": 0, "nitrogen": 0}, "nominal_atomic_percent": {"O": 68.5, "Ta": 11.02, "Zr": 20.47}, "method": "The learned potential PET-MAD-S 1.6 cooled 6 melts of about 100 atoms (starting temperature 4200 to 4500 K) at 93 to 98 K/ps, with its pressure corrected to DFT's, to 45% of their starting temperature, and then to 300 K in a few ps. r²SCAN+rVV10 then relaxed each glass's atoms and volume at 0 K. Springs kept the hot anions from pairing. So fast a quench leaves more disorder than a real glass has, and the composition may really crystallise or unmix. VASP then calculated the cells in r²SCAN+rVV10 at one k-point, without spin. A cell counts as relaxed if no force is over 0.15 eV/Å. A learned potential proposes how the ions follow a strain or a field, and directions in which it slides are pinned. That can leave one cell's modulus a fifth too high. The moduli are Voigt's averages, an upper bound. Neighbours are counted within 1.32 times the cation's usual distance to its three nearest anions, and their means are over the cations. The mean bond length averages each kind of bond's median. The formation energy is from the elements' crystals and molecules, whose runs had their own cutoff and k-meshes, with no correction. The electrons' responses are plain r²SCAN's. The spectrum is of independent electrons on a finer mesh, with the empty bands raised by HSE06's shift. Tauc's line is fitted where α is 30,000 to 200,000 per cm, and no gap is given where it ends well below the cells' lowest transitions. The index is at 633 nm, from ε∞ in a finite field, with that spectrum's dispersion.", "check_against_measurements": {"summary": "Against measurements on dense films and bulk glasses of oxides and oxynitrides, this method's mean error, and its root-mean-square error in a change, were: density 1% low and 5% (45 cases); Young's modulus 18% low and 21% (29 cases); index 1% high and 3% (34 cases); dielectric constant κ 3% low and 37% (76 cases); Tauc gap 13% low and 23% (31 cases, and 1 with no value). Over amorphous materials of all sorts, they were 1% high and 2% for 50 bond lengths, and 1% high and 13% for 53 coordination numbers. No formation energy or thermal conductivity was compared.", "properties": {"density": {"bar": "met", "least_change_taken_as_resolved": "12%"}, "Young's modulus": {"bar": "missed, with an error in a change of 21% (23% among films), against a bar of 11% and 64% for predicting no change", "least_change_taken_as_resolved": "26%"}, "refractive index": {"bar": "missed, with an error in a change of 4.1% among films, against a bar of 3.5% and 19% for predicting no change", "least_change_taken_as_resolved": "7%"}, "dielectric constant κ": {"bar": "missed, with an error in a change of 37% (45% among films), against a bar of 15% and 90% for predicting no change", "least_change_taken_as_resolved": "57%"}, "Tauc gap": {"bar": "missed, with an error in a change of 23%, against a bar of 9% and 39% for predicting no change", "least_change_taken_as_resolved": "26%"}, "mean bond length": {"bar": "missed, with an error in a change of 2.7% among films, against a bar of 2% and 22% for predicting no change", "least_change_taken_as_resolved": "4%"}, "mean coordination number": {"bar": "missed, with an error in a change of 13% (15% among films), against a bar of 10% and 69% for predicting no change", "least_change_taken_as_resolved": "17%"}}}, "known_limit": "In the comparison with measurements, five of nine films with much La or Zr had a calculated κ of 1.6 to 1.8 times the measured one, though two of LaLuO₃ had a third too little. So a rise in κ that comes from adding either may not be real.", "density_g_per_cm3": {"mean": 6.489, "standard_error": 0.041, "cells": 6}, "youngs_modulus_gpa": {"mean": 126.678, "standard_error": 5.697, "cells": 6}, "refractive_index": {"mean": 2.184, "standard_error": 0.015, "cells": 4}, "static_dielectric_constant": {"mean": 22.474, "standard_error": 0.906, "cells": 4}, "tauc_gap_ev": {"mean": 4.83, "standard_error": 0.046, "cells": 4}, "mean_coordination": {"mean": 6.333, "standard_error": 0.036, "cells": 6}, "mean_bond_length_angstrom": {"mean": 2.089, "standard_error": 0.005, "cells": 6}, "formation_energy_ev_per_atom": {"mean": -3.417, "standard_error": 0.008, "cells": 6}, "reuss_lower_bound_on_youngs_modulus_gpa": 111.629, "neighbours": {"O": {"Ta": {"number": 0.949, "median_distance_angstrom": 1.987}, "Zr": {"number": 1.964, "median_distance_angstrom": 2.138}}, "Ta": {"O": {"number": 5.909, "median_distance_angstrom": 1.987}}, "Zr": {"O": {"number": 6.561, "median_distance_angstrom": 2.138}}}, "spectrum": {"note": "Near and below the gap it includes the defect states that so fast a quench leaves.", "photon_energy_ev": [3.8, 4.3, 4.8, 5.3, 5.8, 6.3, 6.8, 7.3, 7.8], "epsilon_2": [0.0, 0.001, 0.023, 0.491, 1.862, 3.928, 5.497, 5.941, 5.759]}, "notes_on_the_results": {"remarks": ["HSE06's highest filled and lowest empty levels at Γ, which may be a defect's, lie 4.86, 4.31, 4.97, 4.51 eV apart in the cells. It puts the six levels on each side of the gap 1.10 eV further apart, on average, than r²SCAN does.", "Tauc's line is fitted to the cells' mean r²SCAN spectrum of independent electrons, raised by that much, where α is 30,000 to 200,000 cm⁻¹. α first reaches 10,000 cm⁻¹ at 5.00 eV and 100,000 cm⁻¹ at 5.55 eV.", "The cells' own indices are 2.162, 2.199, 2.155, 2.220, and those cells' mean density is 6.529 g/cm³."]}, "run_times": ["melt and quench on the learned potential PET-MAD-S 1.6 (with VASP's single points, to correct its pressure), 6 runs (98 to 102 atoms): 5,367 to 7,772 s each on 4 vCPUs (AMD EPYC).", "r²SCAN+rVV10 relaxation in VASP, 6 runs (98 to 102 atoms): 266 to 1,012 s each on 16 vCPUs (AMD EPYC, Intel Xeon).", "r²SCAN response to a field in VASP, 4 runs (98 to 102 atoms): 1,154 to 2,426 s each on 16 vCPUs (AMD EPYC, Intel Xeon).", "r²SCAN+rVV10 force constants in VASP, 4 runs (98 to 102 atoms): 425 to 1,110 s each on 16 vCPUs (AMD EPYC, Intel Xeon).", "r²SCAN+rVV10 elastic constants in VASP, 6 runs (98 to 102 atoms): 612 to 1,151 s each on 16 vCPUs (AMD EPYC, Intel Xeon).", "HSE06 levels in VASP, 4 runs (98 to 102 atoms): 190 to 300 s each on 16 vCPUs (AMD EPYC).", "r²SCAN optical spectrum in VASP, 4 runs (98 to 102 atoms): 568 to 972 s each on 16 vCPUs (AMD EPYC, Intel Xeon)."]}